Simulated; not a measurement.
{"formula": "Ba2Pd6GaAs", "space_group": "R-3m", "property": "optical response and colour of a metal", "method": {"name": "r²SCAN", "program": "dft", "known_error": "In our tests on 21 metals, its reflectance near 633 nm missed the measured one by 4 percentage points in the median, but by 19 to 28 in copper, TiN and AuAl₂, and in an earlier test by 38 in VN."}, "notes": ["The spectrum is that of independent particles, without local fields or spin–orbit coupling. The free electrons' damping isn't calculated, but taken as 0.1 eV. The transitions between bands are smeared by 0.1 eV, and their lifetimes, which would smooth peaks and dips, are left out.", "A reflectance is a flat surface's at normal incidence, and the colour is that of its mirror reflection in daylight. They and ε are means over polarisations. The film is free-standing and has that mean ε, and the sunlight is AM1.5G. The sphere is far smaller than the wavelength, and a value for a range is a mean over photon energy."], "caution": "Some of these results are doubtful; see the notes after them.", "structure": {"cell": {"a": 6.667, "c": 17.082}, "sites": [["Ba", "6c", 0, 0, 0.2833], ["Pd", "18h", 0.1364, 0.8636, 0.114], ["Ga", "3a", 0, 0, 0], ["As", "3b", 0, 0, 0.5]], "relaxed_in": "r²SCAN", "starting_structure": "a calculated one from the Alexandria database"}, "values": {"unscreened_plasma_energy_of_free_electrons_eV": null, "polarisation_of_plasmon_and_onset": "none, as they are those of the mean ε", "lowest_plasmon_eV": null, "interband_onset_eV": null, "reflectance_percent": {"450 nm": 51, "550 nm": 49, "633 nm": 47, "650 nm": 48}, "permittivity_at_633_nm": {"ε1": 3.4, "ε2": 16}, "interband_ε2": {"0.5 eV": 26, "0.75 eV": 34, "1 eV": 34, "1.25 eV": 24, "1.5 eV": 20, "2 eV": 16, "3 eV": 9.8, "5 eV": 4.9}, "colour_CIELAB": {"L*": 75, "a*": 0, "b*": -1, "C*": 1}, "sunlight_absorbed_by_an_opaque_piece_percent": 48, "daylight_through_a_10_nm_film_percent": 27, "width_of_hyperbolic_range_eV": 0.0, "absorption_of_a_small_sphere_in_water_um2_per_um3": {"400 to 700 nm": 19, "700 to 1350 nm": 5.3}, "mean_interband_ε2_from_800_to_2500_nm": 28}, "ground_state": {"method": "r²SCAN", "program": "dft", "energy_above_hull_meV_per_atom": 31, "magnetic_order": "none"}, "notes_on_the_results": {"notes": ["In this method it is a semimetal, whose few free carriers depend on how the Fermi level is smeared. Their plasma energy comes out about 1.0 eV (1.1 across c and 0.8 along c), which is too rough to count as a value, and the plasmon gets none either.", "Up to 8 eV, the mean ε₂ of the transitions between bands has a local peak of 35 at 0.9 eV. It is already over 1 at 0.3 eV, the lowest energy that is looked at, so no onset is given.", "At 633 nm, depending on the polarisation, it reflects 49% across c and 45% along c, a contrast of 3 points by the unrounded values.", "The absorption of a small sphere of it in water has no strong, clear peak between 0.5 and 5 eV, but rises to 68 μm² per μm³ by 5 eV. The sphere's plasmon needs ε₁ near −3.5 and a small ε₂.", "From 1.16 eV to 1.67 eV, ε₁ is negative for one polarisation and positive for another, and that is the widest of several such stretches. But to count as hyperbolic it has to be larger in size than ε₂ in both, and no such range is 0.05 eV wide. Within that stretch it comes nearest at 1.52 eV, where ε is −1.6 + 20i across c and 16 + 20i along c.", "The remaining notes are on the crystal's structure and ground state.", "The ground state's bands, in r²SCAN, touch or overlap only slightly, and that functional can close a real gap."]}, "run_times": {"this_property": ["r²SCAN single point with independent-particle optics (10 atoms, 7×7×7 k-mesh, 183 bands, k·p interpolation between the k-points): 3.0 min on 4 vCPUs (AMD EPYC)."]}}